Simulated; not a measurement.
{"property": "XPS core-level shifts at a defect", "host": "β-Ga₂O₃", "formula": "Ga2O3", "space_group": "C2/m", "defect": "Ca on a site of Ga next to Hf on a site of Ga", "symbol": "Ca_Ga–Hf_Ga(0)", "charge": 0, "series": ["Core-level shifts of Ca in β-Ga₂O₃", "Core-level shifts of Hf in β-Ga₂O₃", "Core-level shifts of the host's atoms around a guest on a site of Ga next to Hf on a site of Ga in β-Ga₂O₃"], "method": "Every value is calculated by DFT, and not measured, in the plane-wave PAW program VASP 6.6.1. The cell has 170 sites, on a lattice from r²SCAN in our DFT code, with one mean-value k-point, a cutoff of 410 eV, a finer grid for the density than usual and the PAW files Ca_sv, Ga_d_GW, Hf_sv_GW and O. The start is the lowest state of this charge in an earlier search of many sites, shapes and spins, in r²SCAN and HSE06. Its relaxation is in the meta-GGA r²SCAN, as a closed shell. That state's bonds, charges and core levels are used to choose at most three atoms, within 5.5 Å of the defect. On that structure, r²SCAN, the screened hybrid HSE06 and the GGA PBEsol give each one's binding energy as the difference of two total energies (ΔSCF), without and with a whole core hole. Its electron leaves the cell, the valence electrons relax, and the atoms and the other core electrons are held. The hole has no spin, and there is no spin–orbit coupling. Such an energy holds a constant of the PAW file, so only its shift is given, from a reference in the same supercell. Our own code aligns each cell with the perfect one by its far atoms' core levels, and takes out the potential of a charged defect's images, as Kumagai and Oba's point charges (Phys. Rev. B 89, 195205) in the crystal's calculated static permittivity. Bader charges are from critic2, with the smooth valence density summed in the whole density's basins, so they can differ from all-electron ones. The warm-ups start from neutral atoms' density, which in a charged cell draws a harmless warning from VASP's mixer (BRMIX).", "definitions": "A positive shift is to a higher binding energy. It's that between two peaks of one sample, with one Fermi level, in the limit of few defects. A defect that moves the Fermi level also moves all the peaks together, which isn't counted. A charged defect's own potential is counted, with no screening by free carriers or by a nearby defect of the other sign. The initial-state part is from the Kohn–Sham core level in the ground state, and the screening part is the rest, which is negative where the electrons screen the hole better than at the reference. The final state is the one that an SCF with a closed shell reached, and there are no satellites, widths or intensities. Few atoms lie beside a dilute defect, so a shift doesn't show that its peak could be seen. A small v is a vacancy.", "lab_check": "This method missed its lab check, whose mark was a mean miss of 25%. On 36 shifts of a host's atom with one or two known bonds changed, r²SCAN's mean miss was 0.63 eV, or 56% of the measured shifts' mean size (59% in HSE06 and 52% in PBEsol). Of the 34 that were measured at 0.3 eV or more, it gave 33 the right sign and 1 almost no shift, but it gave the smaller shift of Si–H in silicon the wrong sign. All are lines of O, C, Si, Ge or As, so no metal's line was checked, and none was measured at a lone defect in a bulk crystal. They are of the same bond at a surface, at an interface or in a film, where its strain, screening and charge differ. Our shift was too large in 13 of the 14 where our defect was charged (mostly O–H), and too small in 15 of the 22 where it was neutral. On 6 shifts between two forms of a guest, mostly in heavily doped or implanted samples, r²SCAN's mean miss was 2.55 eV (89%), with every sign right. Most of that miss is from two shifts in SiO₂ between forms of opposite charge, which it made about 2.5 times too large.", "known_error": "In our tests in r²SCAN, a cell about twice as large moved 35 shifts at 16 charged defects by a mean 0.02 eV (1.5% of their mean size) and at most 0.08, and 12 shifts at 6 neutral ones by a mean 0.04 eV (6%) and at most 0.15, at a deep defect in silicon. A cutoff of 600 eV with harder PAW files for the light elements moved 20 shifts by a mean 0.01 eV (0.7%). Like atoms' core levels in the perfect cells differ by up to 0.04 eV, and mostly by under 0.01, so a shift of under 0.1 eV means little. Searching 61 defects again, with three times the random moves, found a lower state at 7 of their 183 stable charges (4%).", "notes": ["In our tests on a few gas molecules, this PAW file for Hf, with its frozen core, made Hf 4f shifts from the HfO₂ molecule's line about 0.3 eV (19%) larger than all-electron ΔSCF's in PySCF."], "lines": [{"line": "Ca 2p", "atom": "Ca1", "which": "the defect's own Ca", "neighbours_in_r²SCAN": "6 O at 2.16 to 2.35 Å", "Bader_charge_in_r²SCAN_e": 1.55, "against": "the line of Ca_Ga(-1) in the same crystal", "shift_eV": {"r²SCAN": 0.49, "HSE06": 0.5, "PBEsol": 0.48}, "agreement_between_methods": "The three methods agree on the sign. They span 0.02 eV, or 4% of their mean size.", "parts_in_r²SCAN_eV": {"initial_state": 0.51, "screening": -0.02}, "alignment_and_images_included_in_r²SCAN_eV": 0.37, "reference_sites_in_r²SCAN": [{"neighbours": "6 O at 2.16 to 2.32 Å", "Bader_charge_e": 1.55}]}, {"line": "Hf 4f", "atom": "Hf2", "which": "the defect's own Hf", "neighbours_in_r²SCAN": "6 O at 1.96 to 2.16 Å", "Bader_charge_in_r²SCAN_e": 2.63, "against": "the line of Hf_Ga(+1) in the same crystal", "shift_eV": {"r²SCAN": -0.62, "HSE06": -0.63, "PBEsol": -0.6}, "agreement_between_methods": "The three methods agree on the sign. They span 0.03 eV, or 5% of their mean size.", "parts_in_r²SCAN_eV": {"initial_state": -0.63, "screening": 0.01}, "alignment_and_images_included_in_r²SCAN_eV": -0.29, "reference_sites_in_r²SCAN": [{"neighbours": "6 O at 2.01 to 2.15 Å", "Bader_charge_e": 2.65}]}, {"line": "O 1s", "atom": "O6", "which": "the O whose bonds the defect changes most, or one of several such, which is on or near a site of its own, 2.1 Å from the nearest part of the defect", "neighbours_in_r²SCAN": "2 Ga at 1.86 to 2.02 Å, 1 Hf at 2.09 Å and 1 Ca at 2.35 Å", "Bader_charge_in_r²SCAN_e": -1.34, "against": "the line of O on the same kind of site in the perfect crystal", "shift_eV": {"r²SCAN": -0.07, "HSE06": -0.06, "PBEsol": -0.09}, "shift_from_the_mean_line_of_all_its_sites_eV": {"r²SCAN": 0.03, "HSE06": 0.04, "PBEsol": 0.02}, "agreement_between_methods": "The three methods agree that it's within 0.1 eV of zero. They span 0.03 eV.", "parts_in_r²SCAN_eV": {"initial_state": -0.23, "screening": 0.16}, "alignment_and_images_included_in_r²SCAN_eV": 0.08, "reference_sites_in_r²SCAN": [{"is_this_atom's": true, "share": 0.33, "neighbours": "4 Ga at 1.87 to 2.08 Å", "Bader_charge_e": -1.31, "shift_from_the_mean_eV": 0.1}, {"share": 0.33, "neighbours": "3 Ga at 1.84 to 1.94 Å", "Bader_charge_e": -1.3, "shift_from_the_mean_eV": 0.12}, {"share": 0.33, "neighbours": "3 Ga at 1.84 to 1.94 Å", "Bader_charge_e": -1.3, "shift_from_the_mean_eV": -0.22}]}], "structure_in_r²SCAN": {"shape": "One Ca lies on a 6-fold site of Ga, with 6 O at 2.16 to 2.35 Å. One Hf lies on a 6-fold site of Ga, with 6 O at 1.96 to 2.16 Å. Those two atoms are 3.16 Å apart. The site of Ga that holds Ca is of kind 2 of 2, which has 6 O at 1.94 to 2.07 Å in the perfect crystal. The site of Ga that holds Hf is of kind 2 of 2, which has 6 O at 1.94 to 2.07 Å in the perfect crystal.", "largest_force_eV_per_Å": 0.03, "triplet_above_the_closed_shell_at_this_structure_and_k_point_eV": 3.67, "nearest_and_most_shifted_atoms": {"columns": "atom, x, y and z (Å from the defect's middle), Bader charge (e), and initial-state shift (eV; Ca 2p, Ga 2p, Hf 4f and O 1s) from its own site in the perfect crystal, or for one of the defect's own atoms from its reference", "rows": ["Ca1 0.004 -1.579 -0.022 +1.55 +0.51", "Hf2 -0.004 1.580 0.022 +2.63 -0.63", "O3 0.482 0.211 -1.291 -1.31 -0.22", "O4 0.366 3.200 -1.155 -1.31 +0.27", "O5 -2.012 1.545 -0.325 -1.31 +0.30", "O6 -0.107 0.162 1.559 -1.34 -0.23", "O7 1.995 1.596 0.750 -1.34 +0.02", "O8 -2.127 -1.472 -0.352 -1.33 -0.83", "O9 -0.136 3.157 1.492 -1.34 +0.09", "O10 0.531 -3.310 -1.229 -1.32 -0.82", "O11 2.085 -1.482 0.873 -1.33 -0.52", "O12 -0.098 -3.212 1.551 -1.32 -0.53", "Ga13 0.043 -4.603 0.068 +2.00 -0.24", "Ga14 0.013 4.684 0.073 +2.00 +0.16", "Ga15 1.773 -3.036 2.175 +2.00 -0.14", "Ga16 1.794 3.093 2.170 +2.00 +0.12", "O17 -1.074 -1.524 -3.114 -1.30 +0.24"]}, "references": {"Ca_Ga(-1)": "One Ca lies on a 6-fold site of Ga, with 6 O at 2.16 to 2.32 Å. The site of Ga that holds Ca is of kind 2 of 2, which has 6 O at 1.94 to 2.07 Å in the perfect crystal.", "Hf_Ga(+1)": "One Hf lies on a 6-fold site of Ga, with 6 O at 2.01 to 2.15 Å. The site of Ga that holds Hf is of kind 2 of 2, which has 6 O at 1.94 to 2.07 Å in the perfect crystal."}, "primitive_cell_Å": ["0.0000 3.0398 0.0000", "-1.3888 0.0000 5.6410", "6.1283 -1.5199 0.0022"], "supercell_matrix": [[-2, -2, -1], [-4, 1, 0], [1, -1, -2]], "nearest_image_Å": 12.6}, "run_times": ["r²SCAN relaxation in VASP, with core levels and a triplet's single point, 3 runs (170 atoms): 1,563 to 2,406 s each on 16 vCPUs (AMD EPYC, Intel Xeon).", "r²SCAN relaxation of the perfect cell in VASP, with core levels (170 atoms): 1,010 s on 16 vCPUs (AMD EPYC).", "r²SCAN single point in VASP, and its Bader charges in critic2, 4 runs (170 atoms): 510 to 747 s each on 16 vCPUs (AMD EPYC).", "r²SCAN single points without a core hole and with each, in VASP, from a semilocal warm-up, 4 runs (170 atoms): 704 to 4,066 s each on 16 vCPUs (AMD EPYC, Intel Xeon).", "HSE06 single point without a core hole, in VASP, from a semilocal warm-up, 4 runs (170 atoms): 2,408 to 2,916 s each on 16 vCPUs (AMD EPYC, Intel Xeon).", "HSE06 single point with a core hole, in VASP, from a semilocal warm-up, 8 runs (170 atoms): 1,899 to 3,607 s each on 16 vCPUs (AMD EPYC, Intel Xeon).", "PBEsol single points without a core hole and with each, in VASP, from a semilocal warm-up, 4 runs (170 atoms): 655 to 1,699 s each on 16 vCPUs (AMD EPYC, Intel Xeon).", "PBEsol single point without a core hole, in VASP, from a semilocal warm-up (170 atoms): 371 s on 16 vCPUs (AMD EPYC)."]}